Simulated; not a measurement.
{"formula": "MgPd3B", "space_group": "C2", "property": "electric field gradients and quadrupole couplings", "method": {"name": "r²SCAN", "program": "our DFT code", "known_error": "In our tests on 74 crystals, 83 quadrupole couplings of various elements lay typically 10% from the measured ones, and within 25% four times in five, though small ones can be far off."}, "notes": ["The gradients are for atoms at rest. Vzz is the tensor's principal value of largest size. A coupling is the size of eQVzz/h, for the isotope's tabulated quadrupole moment Q (Stone, IAEA, INDC(NDS)-0833, 2021). A site's number counts its element's sites in the structure's order."], "caution": "Some of these results are doubtful; see the notes after them.", "structure": {"cell": {"a": 7.883, "b": 7.977, "c": 4.469, "beta": 98.95}, "sites": [["Mg", "2a", 0, 0, 0], ["Mg", "2a", 0, 0.42, 0], ["Pd", "2b", 0, 0.2409, 0.5], ["Pd", "2b", 0, 0.6098, 0.5], ["Pd", "4c", 0.1869, 0.9269, 0.5477], ["Pd", "4c", 0.2059, 0.7022, 0.0499], ["B", "4c", 0.2389, 0.1701, 0.3949]], "relaxed_in": "r²SCAN", "starting_structure": "a calculated one from the Alexandria database"}, "values": {"sites": {"Mg1": {"Vzz_1e21_V_per_m2": -1.18, "asymmetry": 0.21, "isotope": "25Mg", "quadrupole_coupling_size_MHz": 5.67, "highest_NQR_line_MHz": 1.69}, "Mg2": {"Vzz_1e21_V_per_m2": 1.19, "asymmetry": 0.65, "isotope": "25Mg", "quadrupole_coupling_size_MHz": 5.73, "highest_NQR_line_MHz": 1.61}, "Pd1": {"Vzz_1e21_V_per_m2": 9.91, "asymmetry": 0.07, "isotope": "105Pd", "quadrupole_coupling_size_MHz": 158, "highest_NQR_line_MHz": 47.4}, "Pd2": {"Vzz_1e21_V_per_m2": 1.84, "asymmetry": 0.32, "isotope": "105Pd", "quadrupole_coupling_size_MHz": 29.4, "highest_NQR_line_MHz": 8.65}, "Pd3": {"Vzz_1e21_V_per_m2": 4.26, "asymmetry": 0.17, "isotope": "105Pd", "quadrupole_coupling_size_MHz": 68.0, "highest_NQR_line_MHz": 20.3}, "Pd4": {"Vzz_1e21_V_per_m2": -6.41, "asymmetry": 0.35, "isotope": "105Pd", "quadrupole_coupling_size_MHz": 102, "highest_NQR_line_MHz": 30.0}, "B": {"Vzz_1e21_V_per_m2": 0.62, "asymmetry": 0.76, "Vzz_axis": "at 83° to its shortest bond (to Pd)", "isotope": "11B", "quadrupole_coupling_size_MHz": 0.606, "highest_NQR_line_MHz": 0.331}}}, "ground_state": {"method": "r²SCAN", "program": "our DFT code", "energy_above_hull_meV_per_atom": 56, "magnetic_order": "none"}, "notes_on_the_results": {"notes": ["By Löwdin's projections, B's p orbital along the axis of Vzz holds 0.83 electrons, and the two across it 0.90 each on average. These counts move charge from anions to cations, so they compare only between sites with like neighbours, and to about 0.03 electron. In our tests an imbalance of under 0.2 electron followed the gradient poorly.", "The gradient at Pd1, Pd2, Pd3 and Pd4 is what is left of large parts that cancel. In our repeats of gradients over 0.3 × 10²¹ V/m² that passed our other checks, our DFT code's and VASP's sizes differed by over a quarter at 3 of 36 sites of Pd and 12 of 55 of Pt.", "At Mg1, Mg2, Pd1, Pd2, Pd3 and Pd4, a coarser mesh of k-points may change the gradient by up to a quarter, or by 0.04 × 10²¹ V/m² where it is small."]}, "run_times": {"this_property": ["Our DFT code, r²SCAN single point with electric field gradients, 2 runs (10 atoms): 69 s (1,344 k-points) and 1.7 min (3,240 k-points) on 16 vCPUs (Intel Xeon).", "Our DFT code, r²SCAN single point (10 atoms, 726 k-points): 36 s on 16 vCPUs (Intel Xeon).", "Together these used 55 vCPU-minutes."]}}